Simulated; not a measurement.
{"formula": "LaPd7Bi2", "space_group": "I4/mmm", "property": "Bader charges", "method": {"name": "r²SCAN, with Bader's analysis of the density", "program": "our DFT code", "known_error": "In our tests on over 100 crystals, our DFT code's and VASP's mean charges of an element differed by 0.01 e in the median, and by about 0.3 e at most, in perchlorates, where our DFT code's match a calculation with all the electrons."}, "notes": ["Sites are numbered by element in the order of the structure's list, and are given only where an element's atoms differ by 0.05 e or more.", "A Bader charge is not an oxidation state: in a salt it's usually smaller, and in an alloy it also counts how the atoms share the space.", "Our own script averages the atoms' charges, and gives any maximum of the density on a bond between two like atoms of a non-metal or metalloid to those atoms.", "Electrons between the atoms, as in an electride, count as an atom's unless the density has a maximum there.", "The values leave out spin–orbit coupling."], "values": {"mean_charges_e": {"La": 1.47, "Pd": -0.36, "Bi": 0.51}, "charges_of_unlike_sites_e": {"Pd1": -0.5, "Pd2": -0.24, "Pd3": -0.38}, "mean_basin_volumes_Å3": {"La": 17.8, "Pd": 19.6, "Bi": 22.8}}, "structure": {"cell": {"a": 4.104, "c": 23.785}, "sites": [["La", "2a", 0, 0, 0], ["Pd", "2b", 0, 0, 0.5], ["Pd", "4d", 0, 0.5, 0.25], ["Pd", "8g", 0, 0.5, 0.0909], ["Bi", "4e", 0, 0, 0.3304]], "relaxed_in": "r²SCAN", "starting_structure": "a calculated one from the Alexandria database"}, "ground_state": {"method": "r²SCAN", "program": "our DFT code", "energy_above_hull_meV_per_atom": 90, "magnetic_order": "none"}, "run_times": {"this_property": ["Our DFT code, r²SCAN single point with Bader charges (10 atoms, 576 k-points): 43 s on 4 vCPUs (Intel Xeon)."]}}